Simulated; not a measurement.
{"formula": "Sc5Rh2", "space_group": "C2/c", "property": "Bader charges", "method": {"name": "r²SCAN, with Bader's analysis of the density", "program": "our DFT code", "known_error": "In our tests on over 100 crystals, our DFT code's and VASP's mean charges of an element differed by 0.01 e in the median, and by about 0.3 e at most, in perchlorates, where our DFT code's match a calculation with all the electrons."}, "notes": ["Sites are numbered by element in the order of the structure's list, and are given only where an element's atoms differ by 0.05 e or more.", "A Bader charge is not an oxidation state: in a salt it's usually smaller, and in an alloy it also counts how the atoms share the space.", "Our own script averages the atoms' charges, and gives any maximum of the density on a bond between two like atoms of a non-metal or metalloid to those atoms.", "Electrons between the atoms, as in an electride, count as an atom's unless the density has a maximum there."], "values": {"mean_charges_e": {"Sc": 1.24, "Rh": -3.1}, "charges_of_unlike_sites_e": {"Sc1": 1.36, "Sc2": 1.32, "Sc3": 1.11}, "mean_basin_volumes_Å3": {"Sc": 14.7, "Rh": 37.0}}, "structure": {"cell": {"a": 14.726, "b": 6.079, "c": 6.641, "beta": 96.7}, "sites": [["Sc", "4e", 0, 0.0712, 0.25], ["Sc", "8f", 0.0926, 0.3719, 0.92], ["Sc", "8f", 0.222, 0.0608, 0.3135], ["Rh", "8f", 0.1103, 0.2192, 0.5659]], "relaxed_in": "r²SCAN", "starting_structure": "a calculated one from the Alexandria database"}, "ground_state": {"method": "r²SCAN", "program": "our DFT code", "energy_above_hull_meV_per_atom": 19, "magnetic_order": "none"}, "run_times": {"this_property": ["Our DFT code, r²SCAN single point with Bader charges (14 atoms, 320 k-points): 34 s on 16 vCPUs (Intel Xeon)."]}}